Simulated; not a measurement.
{"formula": "AgCd2GaO4", "space_group": "I-42m", "property": "Seebeck coefficient against doping and temperature", "of": {"carriers": "holes"}, "method": {"name": "Boltzmann equation at a constant relaxation time, on HSE06's bands with spin–orbit coupling, as our own script fitted them to its levels and r²SCAN's", "program": "The DFT code and BoltzTraP2 26.3.1", "known_error": "In our tests on five undoped semimetals at 300 K, it had the wrong sign in two, and missed the measured coefficients by 8 to 79 μV/K, while it gave another, Fe₂VAl, a false gap of about 1 eV. In later tests with the DFT code on ScAs and WSi₂, whose bands overlap by over 1 eV, it had the right signs, and missed their small coefficients by up to 7 μV/K. In our tests on 16 doped crystals with gaps under 1 eV in r²SCAN, it missed 66 measured coefficients by 20 μV/K in the median, and nine in ten by under 70."}, "notes": ["BoltzTraP2 interpolated the bands from 173 k-points that symmetry leaves distinct, and misses further points near the edges by about 1 meV.", "Each mass is that of one parabolic band with as many holes and the same conductivity or Seebeck coefficient. Those are of the holes alone, and count the undoped crystal's own among them.", "The values without an axis are for grains of all orientations side by side.", "While one sign of carrier conducts, the coefficient depends on how the relaxation time changes with energy, and not on its length. The second set of values has scattering in proportion to the density of states, which in doped crystals missed measurements by more, nearly always falling short, and sometimes had the wrong sign.", "Doping only moves the Fermi level in the static crystal's bands, which is crude at 10²¹ per cm³. Phonon drag and polarons are left out, and whether the crystal can be so doped or so heated isn't calculated.", "The remaining notes are on the crystal's structure and ground state.", "r²SCAN puts Cu's and Ag's filled d levels too high, so such a compound's gap is typically 0.8 to 1.5 eV too narrow, and can close."], "caution": "Some of these results are doubtful; see the notes after them.", "values": {"net_doping_per_cm3": [1e+18, 1e+19, 1e+20, 1e+21], "seebeck_coefficient_microvolt_per_K": {"300 K": [759, 560, 363, 175], "600 K": [820, 622, 424, 225], "900 K": [256, 632, 443, 243]}, "seebeck_coefficient_with_scattering_by_density_of_states_microvolt_per_K": {"300 K": [699, 501, 308, 146], "600 K": [734, 604, 407, 217], "900 K": [-649, -92, 433, 251]}, "seebeck_coefficient_by_axis_microvolt_per_K": {"a": {"300 K": [760, 562, 365, 175], "600 K": [820, 621, 423, 224], "900 K": [387, 634, 442, 242]}, "c": {"300 K": [719, 521, 325, 152], "600 K": [830, 636, 439, 250], "900 K": [-480, 576, 468, 271]}}, "conductivity_over_relaxation_time_1e18_per_ohm_m_s": {"300 K": [0.0096, 0.096, 0.95, 9.1], "600 K": [0.0083, 0.083, 0.83, 8.1], "900 K": [0.012, 0.073, 0.73, 7.1]}, "conductivity_over_relaxation_time_by_axis_1e18_per_ohm_m_s": {"a": {"300 K": [0.014, 0.14, 1.4, 13], "600 K": [0.012, 0.12, 1.2, 12], "900 K": [0.015, 0.11, 1.1, 10]}, "c": {"300 K": [0.0011, 0.01, 0.1, 0.8], "600 K": [0.00083, 0.0083, 0.082, 0.79], "900 K": [0.0055, 0.0085, 0.08, 0.79]}}, "undoped_seebeck_coefficient_microvolt_per_K": {"600 K": -731, "900 K": -486}, "undoped_seebeck_coefficient_with_scattering_by_density_of_states_microvolt_per_K": {"600 K": -819, "900 K": -525}, "undoped_seebeck_coefficient_by_axis_microvolt_per_K": {"a": {"600 K": -670, "900 K": -445}, "c": {"600 K": -859, "900 K": -570}}, "undoped_conductivity_over_relaxation_time_1e18_per_ohm_m_s": {"600 K": 0.00045, "900 K": 0.024}, "undoped_conductivity_over_relaxation_time_by_axis_1e18_per_ohm_m_s": {"a": {"600 K": 0.00046, "900 K": 0.025}, "c": {"600 K": 0.00044, "900 K": 0.024}}, "undoped_carriers_of_each_sign_per_cm3": {"600 K": 3600000000000000.0, "900 K": 2e+17}, "fermi_level_below_the_valence_band_top_eV": {"300 K": [-0.16, -0.1, -0.04, 0.03], "600 K": [-0.38, -0.26, -0.14, -0.01], "900 K": [-0.61, -0.43, -0.25, -0.06]}, "conductivity_mass_in_electron_masses": {"300 K": [2.9, 2.9, 3.0, 3.1], "600 K": [3.4, 3.4, 3.4, 3.5], "900 K": [3.9, 3.9, 3.9, 4.0]}, "seebeck_mass_in_electron_masses": {"300 K": [7.8, 7.8, 7.8, 7.7], "600 K": [6.3, 6.3, 6.3, 6.0], "900 K": [4.9, 4.9, 4.9, 4.6]}, "highest_power_factor_over_relaxation_time_1e10_W_per_m_K2_s": {"300 K": 28, "600 K": 41, "900 K": 42}, "doping_at_that_power_factor_per_cm3": {"300 K": 1e+21, "600 K": 1e+21, "900 K": 1e+21}, "seebeck_coefficient_at_that_power_factor_microvolt_per_K": {"300 K": 175, "600 K": 225, "900 K": 243}, "gap_of_these_bands_eV": 1.07}, "structure": {"cell": {"a": 5.182, "c": 8.828}, "sites": [["Ag", "2a", 0, 0, 0], ["Cd", "4d", 0, 0.5, 0.25], ["Ga", "2b", 0, 0, 0.5], ["O", "8i", 0.2083, 0.2083, 0.382]], "relaxed_in": "r²SCAN", "starting_structure": "a calculated one, made by putting other elements into a structure from the Materials Project or the Crystallography Open Database and relaxing it with the learned potential PET-OMat"}, "ground_state": {"method": "r²SCAN", "program": "dft", "energy_above_hull_meV_per_atom": 80, "magnetic_order": "none"}, "notes_on_the_results": {"notes": ["The bands are r²SCAN's, corrected by a fit to HSE06's own levels at 49 k-points. Near the edges the fit misses a point that is left out of it by about 3 meV, on average.", "The bands have a gap of 1.07 eV, against an overlap of 0.02 eV in r²SCAN with spin–orbit coupling.", "Within 0.3 eV of their top, the valence bands have maxima at a point near k = (0.58, 0, 0.01) (4 valleys). Here k is in the reciprocal axes of the conventional cell. Valleys with a barrier of under 15 meV between them count as one.", "If the real crystal has a gap, even HSE06 may leave it too narrow or closed, since the structure was relaxed without one, which can move the bonds that set it.", "The undoped crystal's own electrons and holes change the coefficient by 10 μV/K or more up to 10¹⁹ per cm³ at 900 K, and the second set's often at heavier doping and lower temperature too. Those values hang on the gap, and on giving electrons and holes the same relaxation time.", "The undoped values hang on the gap, and the coefficient above all on the assumption that electrons and holes have the same relaxation time. At 600 K they hold only for a perfect crystal, since a real one's defects can outnumber so few carriers. At 600 K the coefficient can be tens of μV/K off, since the sums count no state over 18 kT from the Fermi level. At 300 K the gap is too wide for the sums to give them.", "The highest power factor is sought among the dopings of 10¹⁷ to 10²¹ per cm³ that give the coefficient the carriers' own sign, and leave the Fermi level within 0.5 eV of the gap. At 300, 600 and 900 K it is still rising at one of those limits."]}, "run_times": {"this_property": ["r²SCAN+SOC single point with band energies, 7 runs (8 atoms, 432 k-points): from 13 s (bands at 4 k-points) to 33 s (bands at 154 k-points) on 16 vCPUs (AMD EPYC), summing to 2.1 min.", "Gaussian-process model of a hybrid's correction to the bands, 3 runs: 1 to 2 s each on 4 vCPUs (AMD EPYC), summing to 4 s.", "HSE06+SOC single point with band energies, 2 runs (8 atoms, 32 k-points, light settings): 83 s (bands at 18 k-points) and 99 s (bands at 23 k-points) on 16 vCPUs (AMD EPYC).", "BoltzTraP2, band interpolation and Boltzmann transport (8 atoms, 10 bands, 173 irreducible k-points): 9 s on 4 vCPUs (AMD EPYC).", "BoltzTraP2, band interpolation and search for valleys (8 atoms, 10 bands, 173 irreducible k-points): 3 s on 4 vCPUs (AMD EPYC).", "Together these used 84 vCPU-minutes."]}}